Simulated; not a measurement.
{"formula": "Sc2Zn3", "space_group": "Cmcm", "property": "magnetic moments under pressure", "method": {"name": "r²SCAN, from cells of slightly less and more volume with the shape and atoms relaxed, at 0 K", "program": "dft", "known_error": "In our tests of r²SCAN on three strongly magnetic metals, the net moment's fall with pressure was within 12% of the measured one in two of them, but three times too small in YFe₂, and in 29 crystals whose d ln m/d ln V was 1 or more, another meta-GGA found no magnetic order in half, and typically differed by a factor of two in the rest."}, "caution": "The crystal's structure or ground state is in some doubt; see the notes after the results.", "values": {"log_moment_slope_with_log_volume": -0.72, "hydrostatic_bulk_modulus_GPa": 79.9}, "structure": {"cell": {"a": 3.254, "b": 25.725, "c": 4.284}, "sites": [["Sc", "4c", 0, 0.0739, 0.25], ["Sc", "4c", 0, 0.7879, 0.25], ["Zn", "4c", 0, 0.3802, 0.25], ["Zn", "4c", 0, 0.4764, 0.25], ["Zn", "4c", 0, 0.6729, 0.25]], "relaxed_in": "r²SCAN", "starting_structure": "a calculated one from the Alexandria database"}, "ground_state": {"method": "r²SCAN", "program": "dft", "energy_above_hull_meV_per_atom": 34, "magnetic_order": "antiferromagnetic", "kind_of_order_is_decided_in_this_method": false}, "notes_on_the_results": {"notes": ["With 2% less and more volume (steps of 0.02 in ln V), and the shape and atoms relaxed, in the same magnetic order, the pressure changes by +1.66 and −1.53 GPa, which is a bulk modulus of 79.9 GPa. Each 1% of volume changes a by 0.50%, b by 0.26% and c by 0.24%.", "The integral of the spin density's size, which is 0.12 μB per atom, changes by +1.42% when squeezed and by −1.44% when stretched, so d ln m/d ln V is −0.72.", "The remaining notes are on the crystal's structure and ground state.", "The magnetic order is undecided, since the lowest states are too close to rank with confidence. DFT often gives a metal weak moments that the real one lacks, so this one's may not be real."]}, "run_times": {"this_property": ["r²SCAN relaxation in a fixed cell, 6 runs (20 atoms, 324 k-points, spin-polarised): from 31 s (1 step) to 3.8 min (4 steps) on 16 vCPUs, summing to 12 min."]}}